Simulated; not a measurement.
{"formula": "Tl3BiSc2Se6", "space_group": "C2/m", "property": "refractive index and optical absorption", "method": {"name": "r²SCAN+rVV10 by independent particles, moved to HSE06's gap, without excitons, local fields, phonons or spin–orbit coupling", "program": "dft", "known_error": "In our tests on 54 crystals with direct gaps over 1.2 eV, it missed the refractive index measured below the gap by 3% on average, while Abbe numbers were about a quarter too high, and absorption near the edge was often only half the measured."}, "notes": ["If p, d or f levels of Tl and Bi form a band edge, spin–orbit coupling mixes them, which can brighten a weak or forbidden transition, though not one that parity forbids, and can shrink the spread between polarisations.", "The onsets share the error of HSE06's gap. In our tests on 56 compounds of Tl, Pb or Bi, HSE06 without spin–orbit coupling missed the measured gap by 0.5 eV on average, and was usually too wide.", "Coordinates of k are in the reciprocal axes of the conventional cell.", "The remaining notes are on the crystal's structure and ground state.", "Without spin–orbit coupling, the gap in r²SCAN+rVV10 of a compound of Pb, Bi or Po can be far wider than the real one, as it is in PbTe and Bi₂Te₃.", "With spin–orbit coupling a gap in r²SCAN+rVV10 is usually too narrow, so it needn't be nearer the real one than the gap without."], "caution": "Some of these results are doubtful; see the notes after them.", "structure": {"cell": {"a": 7.011, "b": 12.122, "c": 7.965, "beta": 106.99}, "sites": [["Tl", "2a", 0, 0, 0], ["Tl", "4g", 0, 0.3393, 0], ["Bi", "2d", 0, 0.5, 0.5], ["Sc", "4h", 0, 0.1673, 0.5], ["Se", "4i", 0.2125, 0, 0.6986], ["Se", "8j", 0.2443, 0.3233, 0.7031]], "relaxed_in": "r²SCAN+rVV10", "starting_structure": "a calculated one from the Alexandria database"}, "values": {"refractive_index_at_long_wavelengths": 3.22, "electronic_permittivity": 10.3, "refractive_index_at_589_nm": 3.92, "refractive_index_at_589_nm_by_polarisation": {"along b": 3.83, "at 42° from a": 3.91, "at 25° from c": 4.02}, "birefringence_at_long_wavelengths": 0.105, "birefringence_at_589_nm": 0.191, "abbe_number": null, "onset_of_direct_absorption_at_1_per_μm_eV": 2.03, "onset_above_band_gap_eV": 1.19, "onset_of_direct_absorption_at_10_per_μm_eV": 2.44, "direct_absorption_at_589_nm_per_μm": 1.8, "efficiency_of_an_ideal_solar_cell_0.5_μm_thick_by_direct_absorption_percent": 7.2}, "ground_state": {"method": "r²SCAN+rVV10", "program": "dft", "energy_above_hull_meV_per_atom": 5, "magnetic_order": "none"}, "notes_on_the_results": {"notes": ["Every transition is moved up by 0.31 eV, which makes the least direct gap 1.79 eV, as in HSE06. The band gap in HSE06 is 0.84 eV, and without phonons nothing is absorbed between the two.", "The transition across r²SCAN+rVV10's least direct gap, at the zone-boundary point k = (0, 0, 0.5), is forbidden or nearly so: its Kane energy 2|p|²/m is under 0.01 eV. The first transition at that point whose mean Kane energy is 1 eV or more lies 0.64 eV higher.", "Some polarisation reaches 1 per μm at 1.99 eV, and at 2.07 eV all of them do, a spread of 0.09 eV. The first polarisation lies nearly perpendicular to the ab plane and the last nearly perpendicular to the bc plane, 66° apart.", "Up to 9 eV, the mean ε₂, smoothed by 0.1 eV, has a peak of 20 at 3.5 eV.", "Light of 589 nm lies above the direct gap, so the index there is the real part of a complex one, which we haven't tested and which can change fast with the wavelength. The mean index rises by 0.6837 from 656 to 486 nm, for an Abbe number of 4.3, which doesn't count, since the crystal absorbs at or near those wavelengths.", "Sunlight (AM1.5G) offers 52.4 mA/cm² above the band gap of 0.84 eV, of which a film 500 nm thick on a mirror, with no reflection at its front, absorbs 14.9 by direct transitions. With only the radiative loss of a perfect absorber with that gap, a film's efficiency would be 7.2%. With so indirect a gap a real film also absorbs with a phonon's help, as silicon does, and could be far more efficient.", "Spin–orbit coupling, which is left out, narrows the least direct gap by 0.53 eV, and may move the onsets by as much. The absorption at 589 nm could then be much stronger. A solar cell's efficiency could be far from this one."]}, "run_times": {"this_property": ["HSE06 single point with band energies (12 atoms, 48 k-points, bands at 2 k-points): 58 s on 16 vCPUs (Intel Xeon).", "r²SCAN+rVV10 single point with independent-particle optics (12 atoms, 100 k-points, 155 bands, k·p interpolation between the k-points): 63 s on 16 vCPUs (Intel Xeon).", "r²SCAN+rVV10 single point with independent-particle optics (12 atoms, 100 k-points, 1 k-point for the optics, 29 empty bands): 15 s on 16 vCPUs (AMD EPYC).", "Together these used 36 vCPU-minutes."]}}